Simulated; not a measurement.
{"formula": "BiPO4", "space_group": "P2_1/m", "property": "surface energy and band edges", "of": {"face": "(0 1 0)", "termination": "O, with BiPO2 at 1.21 Å beneath it as cut"}, "method": {"name": "r²SCAN on a slab, with HSE06 for the band edges that are marked so", "program": "dft", "known_error": "In our tests on ten faces, ionisation energies were on average 0.4 eV off in HSE06 and 0.8 in r²SCAN, and up to 1.1 and 1.7 too low (MgO), and seven faces' affinities 0.3 and 0.4 eV off on average, and up to 0.9 and 1.2; the surface energy is untested."}, "notes": ["The band edges are the crystal's own, and leave out the face's states in the gap.", "The cut breaks 8.7 Bi–O (2.37 Å) bonds per nm², for the two new faces together.", "The slab is bare and stoichiometric. A learned potential (PET-OMat) chose its cut and starting positions, from which r²SCAN relaxed it, with its middle held. A reconstruction may have been missed.", "The remaining notes are on the crystal's structure and ground state.", "With spin–orbit coupling a gap in r²SCAN is usually too narrow, so it needn't be nearer the real one than the gap without."], "caution": "The crystal's structure or ground state is in some doubt; see the notes after the results.", "structure": {"cell": {"a": 4.729, "b": 7.105, "c": 4.883, "beta": 96.7}, "sites": [["Bi", "2e", 0.1627, 0.25, 0.1398], ["P", "2e", 0.6933, 0.25, 0.6259], ["O", "2e", 0.3675, 0.25, 0.605], ["O", "2e", 0.7639, 0.25, 0.324], ["O", "4f", 0.1741, 0.5801, 0.2094]], "relaxed_in": "r²SCAN", "starting_structure": "a calculated one from the Materials Project", "slab": {"atoms": 36, "thickness_A": 21.3, "surface_cell": {"a": 4.73, "b": 4.88, "gamma": 96.7}}}, "values": {"surface_energy_J_per_m2": 0.45, "ionisation_energy_eV": 7.82, "electron_affinity_eV": 3.28, "ionisation_energy_hse06_eV": 8.37, "electron_affinity_hse06_eV": 3.08, "gap_at_face_eV": 4.26, "filled_surface_states_above_valence_top_eV": 0.28, "tensile_surface_stress_averaged_over_directions_N_per_m": 1.1, "outer_atoms_move_out_from_slab_middle_A": {"O": -0.03}}, "ground_state": {"method": "r²SCAN", "program": "dft", "energy_above_hull_meV_per_atom": 0, "magnetic_order": "none"}, "notes_on_the_results": {"notes": ["The values leave out spin–orbit coupling, which takes the crystal's gap from 4.54 to 3.89 eV, and can move both band edges.", "The remaining notes are on the crystal's structure and ground state.", "The crystal's relaxation moved far from the starting structure.", "Without spin–orbit coupling, a wide gap in r²SCAN of an oxide of Bi is typically within about 10% of the measured edge of absorption."]}, "run_times": {"this_property": ["The learned potential PET-OMat, first guess at the structure, which DFT may not use (12 atoms): 12 s on 4 vCPUs (AMD EPYC).", "The learned potential PET-OMat, screening and relaxations of candidate slabs, 3 runs (at most 128 atoms): from 94 s (1 face) to 6.2 min (13 faces) on 16 vCPUs, summing to 11 min.", "r²SCAN relaxation in a fixed cell, 5 runs (cell with vacuum): from 14 s (24 atoms, 16 k-points, 9 steps) to 33 s (48 atoms, 9 k-points, 7 steps) on 16 vCPUs, summing to 2.1 min.", "r²SCAN single point, 5 runs (cell with vacuum): from 9 s (24 atoms, 25 k-points) to 21 s (72 atoms, 9 k-points) on 16 vCPUs (AMD EPYC), summing to 69 s.", "r²SCAN single point, 5 runs: from 8 s (24 atoms, 9 k-points, cell with vacuum) to 20 s (48 atoms, 4 k-points, cell with vacuum) on 4 vCPUs (AMD EPYC), summing to 57 s.", "r²SCAN single point with band energies, 2 runs (cell with vacuum): 28 s (36 atoms, 25 k-points, bands at 38 k-points) and 38 s (72 atoms, 9 k-points, bands at 16 k-points) on 16 vCPUs (AMD EPYC).", "r²SCAN single point with band energies, 2 runs (12 atoms, bands at 1 k-point): 8 s (45 k-points) and 9 s (48 k-points) on 4 vCPUs (AMD EPYC).", "HSE06 single point with band energies (12 atoms, 45 k-points, bands at 8 k-points): 17 s on 16 vCPUs (AMD EPYC).", "HSE06 single point, 2 runs (cell with vacuum): 17 s (24 atoms, 9 k-points) and 38 s (48 atoms, 4 k-points) on 16 vCPUs (AMD EPYC).", "Together these used 4.5 vCPU-hours.", "These runs were for 3 cuts of its faces together."]}}